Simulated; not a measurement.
{"formula": "Na2Cr3Cl8", "space_group": "C2/m", "property": "refractive index and optical absorption", "method": {"name": "r²SCAN+U+rVV10 by independent particles, moved to HSE06's gap, without excitons, local fields, phonons or spin–orbit coupling", "program": "dft", "known_error": "We have no test on magnets, and in our tests on 54 other crystals with direct gaps over 1.2 eV, it missed the refractive index measured below the gap by 3% on average."}, "notes": ["The onsets share the error of HSE06's gap. In our tests on 44 magnetic insulators of 3d metals, HSE06 missed the measured gap, mostly an edge of absorption, by 0.7 eV on average, and was usually too wide.", "The remaining notes are on the crystal's structure and ground state.", "In our tests on five chlorides and bromides, the gap in r²SCAN with a U was up to 1.5 eV too narrow.", "r²SCAN+U+rVV10 can choose the wrong magnetic order, or give one to a crystal that really has none."], "caution": "Some of these results are doubtful; see the notes after them.", "values": {"refractive_index_at_long_wavelengths": 1.72, "electronic_permittivity": 2.95, "refractive_index_at_589_nm": 1.74, "refractive_index_at_589_nm_by_polarisation": {"at 40° from c": 1.7, "at 25° from a": 1.75, "along b": 1.77}, "birefringence_at_long_wavelengths": 0.067, "birefringence_at_589_nm": 0.072, "abbe_number": 39, "onset_of_direct_absorption_at_1_per_μm_eV": 3.31, "onset_above_band_gap_eV": 0.03, "onset_of_direct_absorption_at_10_per_μm_eV": 6.1, "direct_absorption_at_589_nm_per_μm": 0, "efficiency_of_an_ideal_solar_cell_0.5_μm_thick_by_direct_absorption_percent": 1.1}, "structure": {"cell": {"a": 13.322, "b": 7.032, "c": 6.72, "beta": 104.84}, "sites": [["Na", "4i", 0.2644, 0, 0.8429], ["Cr", "2a", 0, 0, 0], ["Cr", "4h", 0, 0.2533, 0.5], ["Cl", "4i", 0.112, 0, 0.4336], ["Cl", "4i", 0.3864, 0, 0.5585], ["Cl", "8j", 0.1081, 0.2379, 0.9095]], "relaxed_in": "r²SCAN+U+rVV10 (U = 1 eV on Cr)", "starting_structure": "a calculated one from the Alexandria database"}, "ground_state": {"method": "r²SCAN+U+rVV10", "program": "dft", "energy_above_hull_meV_per_atom": 19, "magnetic_order": "antiferromagnetic"}, "notes_on_the_results": {"notes": ["Every transition is moved up by 1.71 eV, which makes the least direct gap 3.29 eV, as in HSE06. That is also its band gap, to within 0.02 eV.", "The transition across r²SCAN+U+rVV10's least direct gap is forbidden or nearly so: its Kane energy 2|p|²/m is under 0.01 eV. No transition at that point up to 3.0 eV higher has a mean Kane energy of 1 eV.", "Some polarisation reaches 1 per μm at 3.29 eV, and each has done so by 3.84 eV. But they don't all reach it at once until 5.67 eV.", "Up to 10 eV, the mean ε₂, smoothed by 0.1 eV, has peaks of 0.17 at 5.2 eV, 1.8 at 7.4 eV and 3.1 at 9.1 eV.", "The shift exceeds the gap that it corrects, so the strength of the absorption near the edge is uncertain. Where that absorption is strong, the index is uncertain too, even at long wavelengths. In a magnet one shift for all transitions is crude, and those within an ion's own shell, which colour many such crystals, are missing."]}, "run_times": {"this_property": ["HSE06 single point with band energies (26 atoms, 12 k-points, bands at 10 k-points, spin-polarised): 58 s on 32 vCPUs (Intel Xeon).", "r²SCAN+U+rVV10 single point with independent-particle optics (26 atoms, 108 k-points, 258 bands, k·p interpolation between the k-points, spin-polarised): 5.8 min on 16 vCPUs (Intel Xeon).", "r²SCAN+U+rVV10 single point with independent-particle optics (26 atoms, 108 k-points, 1 k-point for the optics, 74 empty bands, spin-polarised): 2.5 min on 16 vCPUs (Intel Xeon).", "Together these used 2.7 vCPU-hours."]}}